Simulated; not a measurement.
{"material": "amorphous La₅₂Al₄₈ oxynitride with 29% N", "nominal_atomic_percent": {"Al": 20.78, "La": 22.51, "N": 16.45, "O": 40.26}, "how_its_cells_were_made": "The learned potential PET-MAD-S 1.6 cooled 6 melts of about 98 atoms (starting temperature 3400 to 4200 K) at 76 to 93 K/ps, with its pressure corrected to DFT's, to 45% of their starting temperature, and then to 300 K in a few ps. VASP, in r²SCAN+rVV10 without spin, then relaxed each glass's atoms and volume at 0 K. Springs kept the hot anions from pairing. So fast a quench leaves more disorder than a real glass has, and the composition may really crystallise or unmix.", "cell": "Number 6 of 6. One cell's values scatter about the glass's.", "atoms_in_the_cell": {"Al": 20, "La": 22, "N": 16, "O": 39}, "structure": {"method": "A learned potential's quench, last relaxed in r²SCAN+rVV10 by our DFT code.", "cubic_cell_side_angstrom": 11.327, "positions_angstrom": {"Al": [[0.13, 3.19, 2.41], [6.65, 10.39, 3.01], [9.04, 7.46, 9.63], [7.18, 1.8, 1.81], [10.39, 6.96, 7.0], [4.34, 10.02, 4.43], [4.24, 0.95, 2.1], [0.39, 1.71, 8.5], [4.08, 6.9, 3.92], [8.57, 4.51, 2.38], [9.72, 6.72, 4.61], [3.41, 1.84, 8.02], [7.69, 5.2, 10.88], [8.11, 1.11, 8.02], [10.16, 4.18, 4.56], [1.96, 10.84, 6.72], [2.62, 0.66, 10.55], [7.11, 4.97, 4.81], [1.85, 4.19, 7.99], [1.24, 5.27, 5.1]], "La": [[9.74, 0.92, 4.23], [2.67, 7.43, 6.9], [4.56, 9.97, 9.06], [3.52, 9.14, 1.15], [9.82, 8.48, 1.71], [0.72, 11.21, 1.55], [6.36, 7.33, 1.21], [6.44, 7.65, 6.01], [5.04, 4.37, 6.74], [4.83, 4.14, 2.15], [8.13, 10.49, 10.91], [2.2, 1.91, 4.86], [0.18, 5.45, 10.27], [5.98, 2.3, 10.11], [9.62, 9.91, 7.0], [6.2, 1.19, 5.3], [9.18, 4.05, 7.62], [3.87, 6.01, 10.26], [0.88, 9.02, 4.37], [1.68, 6.22, 1.96], [10.16, 2.39, 10.96], [0.78, 9.0, 9.77]], "N": [[4.78, 10.62, 2.7], [0.51, 1.54, 3.07], [8.71, 5.31, 4.01], [5.65, 6.01, 4.39], [1.77, 1.26, 7.38], [0.08, 4.03, 0.81], [4.11, 6.99, 2.07], [4.07, 0.97, 9.49], [9.16, 7.92, 5.88], [2.71, 9.55, 7.83], [2.82, 10.87, 5.04], [2.3, 6.54, 4.39], [0.25, 3.55, 8.69], [7.5, 0.71, 3.2], [10.86, 5.65, 5.78], [7.49, 9.24, 1.78]], "O": [[7.22, 2.64, 8.0], [8.01, 1.47, 0.25], [1.91, 7.27, 11.02], [5.98, 4.67, 10.97], [4.21, 8.33, 4.98], [10.8, 7.23, 3.32], [9.85, 1.26, 8.57], [8.31, 5.74, 1.16], [6.18, 10.01, 4.82], [2.89, 0.77, 0.98], [4.96, 8.32, 10.75], [1.4, 8.93, 2.1], [9.89, 2.87, 5.67], [0.91, 1.08, 10.17], [8.95, 9.11, 9.09], [2.2, 4.29, 6.23], [2.02, 5.84, 8.65], [7.55, 6.86, 10.27], [8.81, 4.11, 10.12], [3.95, 2.23, 3.31], [3.17, 4.74, 0.7], [5.49, 1.77, 1.13], [10.34, 7.52, 10.85], [9.71, 3.22, 2.9], [0.59, 4.25, 3.8], [6.39, 3.39, 4.98], [4.39, 2.03, 6.56], [10.33, 10.42, 0.16], [9.71, 6.29, 8.48], [0.24, 10.63, 6.07], [10.54, 10.19, 3.25], [7.3, 5.4, 6.55], [7.04, 0.16, 9.09], [0.24, 8.12, 7.56], [3.48, 3.59, 8.55], [2.56, 10.19, 10.59], [4.78, 6.74, 7.57], [7.16, 3.54, 2.11], [8.21, 0.42, 6.41]]}}, "density": {"method": "The volume that VASP's r²SCAN+rVV10 gave after the learned potential's quench.", "known_error": "It was 4% from the measured density (root mean square) in 45 oxide glasses and dense films.", "g_per_cm3": 5.08}, "thermal_conductivity": {"method": "Calculated by the harmonic theory of Allen and Feldman, in r²SCAN+rVV10 without spin, by our plane-wave PAW DFT code. That relaxed the cell's atoms again at its volume, to 0.003 eV/Å, and found its force constants by perturbation theory, at 500 eV and Γ. They were interpolated to 4×4×4 wavevectors, with the long-ranged forces of the Born charges. A mode's diffusivity sums its couplings to the others by the heat flux, and we gave that sum's delta function a Gaussian's standard deviation of 1.1 meV, which is four spacings of the lower half of the modes. The modes have Bose–Einstein statistics, and the structure is frozen at every temperature. Anharmonicity, the long free paths of sound waves, any electrons' heat and a film's interfaces are left out.", "known_error": "It usually reads low, and it failed its check on films. For about 55 bulk oxide glasses at room temperature, it gave a median 0.8 of the measured value, and 0.65 to 1.1 for eight in ten. About a quarter of those were measured as diffusivities, which we multiplied by our own heat capacities. For 19 oxide and nitride films the median was 0.8 too, but that range was 0.5 to 1.6, and it predicted the changes between one laboratory's films no better than assuming none. In–Zn and In–Ga–Zn oxides read 0.45 to 0.75, and no oxide of Hf or Zr could be checked. Other temperatures are nearly unchecked, and the cold values can be much lower still, as Si₃N₄'s was at 100 K.", "at_300_k_w_per_m_k": 0.762, "along_x_y_and_z_at_300_k_w_per_m_k": [0.764, 0.775, 0.746], "by_temperature_w_per_m_k": {"100 K": 0.38, "150 K": 0.528, "200 K": 0.634, "250 K": 0.709, "300 K": 0.762, "400 K": 0.827, "500 K": 0.863, "600 K": 0.885}}, "dielectric_response": {"method": "Perturbation theory in r²SCAN+rVV10 by our DFT code, on a shifted 2×2×2 mesh, with the ions' part from the harmonic modes at Γ. One soft mode can dominate that part in a cell.", "known_error": "These weren't themselves checked against measurements. In 356 oxide cells both constants were a median 2% above those of a method in VASP, whose static constant erred by about 25% against measured oxides. That one was 1.6 to 1.8 times too high for five of nine films with much La or Zr, and only 0.4 to 0.6 of the four highest measured constants, those of Nb₂O₅, SrTa₂O₆, LaLuO₃ and a bismuth borate.", "electronic_dielectric_constant": 4.31, "static_dielectric_constant": 21.9, "mean_born_charges_e": {"Al": 2.52, "La": 3.96, "N": -2.78, "O": -2.39}}, "run_times": ["r²SCAN+rVV10 relaxation, perturbation theory with a field and Allen–Feldman sums in our DFT code (97 atoms): 466 s on 16 vCPUs (AMD EPYC)."]}